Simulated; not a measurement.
{"formula": "MgAl4", "space_group": "Immm", "property": "electric field gradients and quadrupole couplings", "method": {"name": "r²SCAN", "program": "dft", "known_error": "In our tests on 74 crystals, 83 quadrupole couplings of various elements lay typically 10% from the measured ones, and within 25% four times in five, though small ones can be far off."}, "notes": ["The gradients are for atoms at rest. Vzz is the tensor's principal value of largest size. A coupling is the size of eQVzz/h, for the isotope's tabulated quadrupole moment Q (Stone, IAEA, INDC(NDS)-0833, 2021). A site's number counts its element's sites in the structure's order."], "caution": "Some of these results are doubtful; see the notes after them.", "structure": {"cell": {"a": 2.886, "b": 4.063, "c": 14.586}, "sites": [["Mg", "2a", 0, 0, 0], ["Al", "4i", 0, 0, 0.2008], ["Al", "4i", 0, 0, 0.3932]], "relaxed_in": "r²SCAN", "starting_structure": "a calculated one from the Alexandria database"}, "values": {"sites": {"Mg": {"Vzz_1e21_V_per_m2": 0.25, "asymmetry": 0.53, "isotope": "25Mg", "quadrupole_coupling_size_MHz": 1.23, "highest_NQR_line_MHz": 0.35}, "Al1": {"Vzz_1e21_V_per_m2": -0.35, "asymmetry": 0.77, "Vzz_axis": "along c (along its bonds to Al and Mg)", "isotope": "27Al", "quadrupole_coupling_size_MHz": 1.23, "highest_NQR_line_MHz": 0.337}, "Al2": {"Vzz_1e21_V_per_m2": -0.31, "asymmetry": 0.85, "Vzz_axis": "along b", "isotope": "27Al", "quadrupole_coupling_size_MHz": 1.08, "highest_NQR_line_MHz": 0.293}}}, "ground_state": {"method": "r²SCAN", "program": "dft", "energy_above_hull_meV_per_atom": 32, "magnetic_order": "none"}, "notes_on_the_results": {"notes": ["At Al1, a coarser mesh of k-points changes the gradient by 18%.", "By Löwdin's projections, Al1's p orbital along the axis of Vzz holds 0.75 electrons, and the two across it 0.68 each on average; Al2's p orbital along the axis of Vzz holds 0.85 electrons, and the two across it 0.78 each on average. These counts move charge from anions to cations, so they compare only between sites with like neighbours, and to about 0.03 electron. In our tests an imbalance of under 0.2 electron followed the gradient poorly.", "At Mg, a coarser mesh of k-points may change the gradient by up to a quarter, or by 0.04 × 10²¹ V/m² where it is small.", "Where the asymmetry is near 1, Vzz's sign and axis say little."]}, "run_times": {"this_property": ["r²SCAN single point with electric field gradients (5 atoms, 4,480 k-points): 5 s on 16 vCPUs (AMD EPYC).", "r²SCAN single point with electric field gradients (5 atoms, 2,592 k-points): 13 s on 4 vCPUs (AMD EPYC).", "r²SCAN single point (5 atoms, 1,200 k-points): 5 s on 4 vCPUs (AMD EPYC).", "Together these used 2.5 vCPU-minutes."]}}